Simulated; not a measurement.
{"formula": "Cu12GaAl3", "space_group": "P4/mmm", "property": "plasma frequency and Fermi velocity", "method": {"name": "r²SCAN", "program": "The DFT code and BoltzTraP2 26.3.1", "known_error": "In our tests on 28 metals, its plasma frequencies missed the measured ones by 13% in the median and were mostly too high, most of all in the magnets Fe and FeSn, at 1.7 and 2.6 times the measured."}, "notes": ["BoltzTraP2 interpolated the bands from 4732 irreducible k-points. The sums over the Fermi surface are at 300 K, without spin–orbit coupling. The plasma frequency is Drude's, unscreened. All electrons are taken to have one mean free path λ, which isn't calculated. Correlations that make electrons heavier are left out."], "values": {"plasma_frequency_eV": 8.34, "rms_fermi_velocity_1e5_m_per_s": 10.7, "resistivity_times_mean_free_path_1e-16_ohm_m2": 7.8, "lowest_plasma_frequency_eV": 8.32, "highest_plasma_frequency_eV": 8.34, "resistivity_times_mean_free_path_along_best_axis_1e-16_ohm_m2": 7.78, "resistivity_times_mean_free_path_along_worst_axis_1e-16_ohm_m2": 7.83}, "structure": {"cell": {"a": 3.651, "c": 14.516}, "sites": [["Cu", "1a", 0, 0, 0], ["Cu", "1b", 0, 0, 0.5], ["Cu", "2g", 0, 0, 0.2498], ["Cu", "4i", 0, 0.5, 0.1254], ["Cu", "4i", 0, 0.5, 0.3751], ["Ga", "1c", 0.5, 0.5, 0], ["Al", "1d", 0.5, 0.5, 0.5], ["Al", "2h", 0.5, 0.5, 0.2503]], "relaxed_in": "r²SCAN", "starting_structure": "a calculated one from the Alexandria database"}, "ground_state": {"method": "r²SCAN", "program": "dft", "energy_above_hull_meV_per_atom": 11, "magnetic_order": "none"}, "notes_on_the_results": {"notes": ["The plasma frequency is 8.34 eV in the ab plane and 8.32 along c, with a root mean square of 8.34. On their own k-mesh, these sums have 0.28 states per eV and atom at the Fermi level.", "The resistivity times λ is 7.78 × 10⁻¹⁶ Ω m² in the ab plane and 7.83 along c, with a harmonic mean of 7.80."]}, "run_times": {"this_property": ["r²SCAN single point with band energies, 21 runs (16 atoms, 256 k-points): from 10 s (bands at 56 k-points) to 36 s (bands at 591 k-points) on 16 vCPUs, summing to 8.8 min.", "BoltzTraP2, band interpolation and Boltzmann transport, 5 runs (16 atoms, 9 bands): from 17 s (56 irreducible k-points) to 38 s (1,710 irreducible k-points) on 4 vCPUs (Intel Xeon), summing to 2.0 min.", "BoltzTraP2, band interpolation and Boltzmann transport (16 atoms, 9 bands, 4,732 irreducible k-points): 2.0 min on 32 vCPUs (Intel Xeon).", "Together these used 3.6 vCPU-hours."]}}